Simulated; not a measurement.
{"formula": "NaCdVO4", "space_group": "Cmcm", "property": "orbital make-up of the electronic states", "method": {"name": "r²SCAN, with Löwdin's projections of the states", "program": "our DFT code", "known_error": "In our tests on 61 crystals, our DFT code and VASP agreed within 0.05 eV on a centre and 1 point on a share nine times in ten, but another choice of orbitals often changes a share by 10 to 60% of itself, and typically moves a centre by 0.1 eV, or by 0.3 for an early metal's d and 0.7 for a metal's p."}, "notes": ["Our DFT code projects the states on free atoms' orbitals, made orthogonal by Löwdin's method, and our own script averages over energy, so counts and shares are approximate.", "A shell's centre is the mean energy of the middle 80% of its filled states, over all its element's atoms, and its marks are the means around their 10% and 90% points. Its count includes its share of the bonds, so a formally empty shell has one too.", "What a shell has below the lowest energy that is counted, as in the 2s bands of N, O and F, is left out, so its count can be short.", "In our tests against measurement (in arXiv:1505.05245 and arXiv:2007.11150), r²SCAN put the d states of Zn and Cd 1.6 to 3.2 eV too high.", "Energies are from the valence-band top, and states are counted down to −12 eV, or −17 for Cd 4d. A shell may have gaps between its marks, so its centre is a mean and needn't be a level. Weight in a distant band can pull a mark far out, and the centre too.", "The shares of the highest filled and the lowest empty state are means over any states that are degenerate with them. Those within 0.3 eV can differ, since a flatter band nearby can outweigh that state.", "The rest of the states lies in shells that aren't named, such as most elements' outer s, or in no orbital, as between the atoms. At the lowest empty state it is so large that the named shells are a poor description. Most metals' empty p shells aren't projected on, so their neighbours' counts and shares take in part of that weight.", "The remaining notes are on the crystal's structure and ground state.", "In a chromate or an alkali metal's vanadate, the gap in r²SCAN can be too wide, as four were by 15 to 23% in our tests."], "caution": "The crystal's structure or ground state is in some doubt; see the notes after the results.", "values": {"filled_shells": {"Cd 4d": {"electrons_per_atom": 9.9, "centre_eV": -6.58, "lower_mark_eV": -6.8, "upper_mark_eV": -5.4}, "V 3d": {"electrons_per_atom": 3.0, "centre_eV": -2.91, "lower_mark_eV": -4.0, "upper_mark_eV": -2.0}, "O 2p": {"electrons_per_atom": 5.0, "centre_eV": -1.82, "lower_mark_eV": -3.7, "upper_mark_eV": -0.4}}, "shares_within_0.3_eV_of_the_valence_band_top_percent": {"O 2p": 97, "Cd 4d": 1, "V 3d": 1, "the rest": 1}, "shares_within_0.3_eV_of_the_conduction_band_bottom_percent": {"V 3d": 56, "O 2p": 10, "the rest": 34}, "shares_of_the_highest_filled_state_percent": {"O 2p": 98, "Cd 4d": 1, "the rest": 1}, "shares_of_the_lowest_empty_state_percent": {"V 3d": 46, "O 2p": 6, "the rest": 48}}, "structure": {"cell": {"a": 6.035, "b": 9.282, "c": 6.791}, "sites": [["Na", "4a", 0, 0, 0], ["Cd", "4c", 0, 0.3205, 0.25], ["V", "4c", 0, 0.6402, 0.25], ["O", "8f", 0, 0.2508, 0.5458], ["O", "8g", 0.2263, 0.5294, 0.25]], "relaxed_in": "r²SCAN", "starting_structure": "a calculated one from the Materials Project"}, "ground_state": {"method": "r²SCAN", "program": "our DFT code", "energy_above_hull_meV_per_atom": 63, "magnetic_order": "none"}, "notes_on_the_results": {"notes": ["The remaining notes are on the crystal's structure and ground state.", "The crystal lies 63 meV per atom above another structure of this formula, one from the Materials Project in space group Cmcm too but with its atoms arranged differently."]}, "run_times": {"this_property": ["Our DFT code, r²SCAN single point with density of states (14 atoms, 100 k-points, 968-point k-mesh for the density of states): 25 s on 16 vCPUs (AMD EPYC)."]}}